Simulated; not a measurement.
{"material": "amorphous Sn₄₇In₄₄W₉ oxide", "nominal_atomic_percent": {"In": 15.33, "O": 65.16, "Sn": 16.38, "W": 3.14}, "how_its_cells_were_made": "The learned potential PET-MAD-S 1.6 cooled 6 melts of about 102 atoms (starting temperature 3500 to 4000 K) at 77 to 88 K/ps, with its pressure corrected to DFT's, to 45% of their starting temperature, and then to 300 K in a few ps. VASP, in r²SCAN+rVV10 without spin, then relaxed each glass's atoms and volume at 0 K. Springs kept the hot anions from pairing. So fast a quench leaves more disorder than a real glass has, and the composition may really crystallise or unmix.", "cell": "Number 6 of 6. One cell's values scatter about the glass's.", "atoms_in_the_cell": {"In": 16, "O": 67, "Sn": 17, "W": 3}, "structure": {"method": "A learned potential's quench, last relaxed in r²SCAN+rVV10 by our DFT code.", "cubic_cell_side_angstrom": 11.033, "positions_angstrom": {"In": [[10.22, 3.79, 9.91], [5.78, 1.55, 6.07], [0.72, 10.19, 0.39], [2.61, 7.07, 7.96], [5.64, 8.83, 1.97], [7.31, 6.74, 8.26], [3.81, 8.69, 10.33], [9.94, 5.44, 3.35], [6.76, 3.99, 4.11], [7.69, 3.23, 7.85], [3.8, 0.47, 1.36], [3.94, 8.7, 4.79], [9.8, 2.46, 5.34], [5.6, 9.73, 7.51], [6.04, 0.74, 9.97], [4.23, 3.25, 8.69]], "O": [[7.59, 2.7, 2.62], [8.68, 7.23, 6.68], [9.99, 3.37, 3.36], [10.91, 9.14, 3.2], [7.89, 5.71, 4.15], [0.61, 1.84, 6.46], [10.1, 0.74, 4.08], [0.25, 0.73, 9.79], [3.39, 7.08, 5.96], [2.66, 7.79, 3.35], [8.37, 8.76, 4.06], [9.0, 0.85, 6.66], [10.34, 9.79, 6.06], [5.65, 7.89, 3.89], [4.19, 1.17, 9.13], [10.67, 4.28, 5.97], [7.02, 8.83, 8.91], [7.13, 0.48, 4.73], [2.19, 1.21, 4.2], [2.39, 10.15, 10.27], [2.45, 1.72, 0.23], [9.85, 9.34, 0.37], [5.57, 3.66, 7.14], [7.02, 9.15, 6.15], [6.03, 1.56, 0.93], [6.34, 5.01, 1.23], [9.6, 2.47, 8.47], [4.77, 4.66, 4.26], [3.09, 5.31, 1.44], [1.84, 9.74, 4.97], [5.03, 10.59, 2.89], [2.24, 10.31, 2.01], [4.28, 7.5, 1.14], [5.39, 2.18, 4.09], [3.22, 4.99, 7.73], [1.71, 3.51, 2.64], [0.71, 7.41, 7.11], [3.68, 2.04, 6.18], [6.42, 0.59, 7.82], [10.59, 6.64, 4.91], [9.21, 6.86, 1.93], [7.84, 10.83, 10.37], [0.14, 0.74, 1.68], [8.71, 4.7, 0.06], [6.59, 2.9, 9.67], [0.9, 3.86, 0.1], [1.59, 10.85, 7.7], [8.8, 7.38, 9.93], [3.95, 3.89, 10.69], [4.03, 8.69, 8.27], [6.06, 6.41, 6.52], [5.04, 10.15, 0.17], [3.27, 6.69, 9.93], [2.47, 4.23, 5.36], [8.27, 10.97, 2.23], [0.37, 4.96, 8.38], [1.48, 8.02, 0.67], [9.06, 2.26, 0.38], [4.29, 10.44, 5.91], [7.4, 8.42, 1.01], [9.73, 9.83, 8.63], [2.12, 2.74, 8.58], [6.27, 6.36, 10.07], [8.63, 5.07, 8.19], [3.8, 2.49, 2.13], [7.76, 3.05, 5.73], [0.76, 6.05, 2.43]], "Sn": [[6.53, 0.9, 2.87], [1.37, 3.74, 7.01], [0.36, 8.36, 5.28], [0.89, 10.93, 3.36], [7.86, 6.43, 0.46], [7.25, 7.38, 5.11], [7.28, 3.23, 0.54], [3.39, 2.94, 4.08], [2.5, 0.44, 6.06], [4.36, 5.29, 6.09], [4.66, 5.73, 0.08], [2.23, 0.88, 9.36], [9.53, 1.69, 2.23], [9.1, 8.94, 2.22], [10.18, 5.94, 7.0], [10.54, 0.66, 7.91], [8.55, 10.34, 5.43]], "W": [[2.39, 3.45, 1.0], [8.59, 9.31, 9.87], [2.16, 6.94, 1.89]]}}, "density": {"method": "The volume that VASP's r²SCAN+rVV10 gave after the learned potential's quench.", "known_error": "It was 4% from the measured density (root mean square) in 45 oxide glasses and dense films.", "g_per_cm3": 6.77}, "thermal_conductivity": {"method": "Calculated by the harmonic theory of Allen and Feldman, in r²SCAN+rVV10 without spin, by our plane-wave PAW DFT code. That relaxed the cell's atoms again at its volume, to 0.003 eV/Å, and found its force constants by perturbation theory, at 500 eV and Γ. They were interpolated to 4×4×4 wavevectors, with the long-ranged forces of the Born charges. A mode's diffusivity sums its couplings to the others by the heat flux, and we gave that sum's delta function a Gaussian's standard deviation of 1 meV, which is four spacings of the lower half of the modes. The modes have Bose–Einstein statistics, and the structure is frozen at every temperature. Anharmonicity, the long free paths of sound waves, any electrons' heat and a film's interfaces are left out.", "known_error": "It usually reads low, and it failed its check on films. For about 55 bulk oxide glasses at room temperature, it gave a median 0.8 of the measured value, and 0.65 to 1.1 for eight in ten. About a quarter of those were measured as diffusivities, which we multiplied by our own heat capacities. For 19 oxide and nitride films the median was 0.8 too, but that range was 0.5 to 1.6, and it predicted the changes between one laboratory's films no better than assuming none. In–Zn and In–Ga–Zn oxides read 0.45 to 0.75, and no oxide of Hf or Zr could be checked. Other temperatures are nearly unchecked, and the cold values can be much lower still, as Si₃N₄'s was at 100 K.", "at_300_k_w_per_m_k": 0.768, "along_x_y_and_z_at_300_k_w_per_m_k": [0.757, 0.769, 0.777], "by_temperature_w_per_m_k": {"100 K": 0.423, "150 K": 0.561, "200 K": 0.657, "250 K": 0.722, "300 K": 0.768, "400 K": 0.823, "500 K": 0.853, "600 K": 0.871}}, "dielectric_response": {"method": "Perturbation theory in r²SCAN+rVV10 by our DFT code, on a shifted 2×2×2 mesh, with the ions' part from the harmonic modes at Γ. One soft mode can dominate that part in a cell.", "known_error": "These weren't themselves checked against measurements. In 356 oxide cells both constants were a median 2% above those of a method in VASP, whose static constant erred by about 25% against measured oxides. That one was 1.6 to 1.8 times too high for five of nine films with much La or Zr, and only 0.4 to 0.6 of the four highest measured constants, those of Nb₂O₅, SrTa₂O₆, LaLuO₃ and a bismuth borate.", "electronic_dielectric_constant": 4.33, "static_dielectric_constant": 17.0, "mean_born_charges_e": {"In": 3.41, "O": -2.1, "Sn": 4.08, "W": 5.54}}, "run_times": ["r²SCAN+rVV10 relaxation, perturbation theory with a field and Allen–Feldman sums in our DFT code (103 atoms): 815 s on 16 vCPUs (AMD EPYC)."]}